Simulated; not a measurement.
{"formula": "Ca2CoReO6", "space_group": "P2_1/c", "property": "infrared spectrum", "method": {"name": "PBEsol+U (U = 3.32 eV on Co and 2.5 eV on Re), from the harmonic vibrations at Γ and the Born charges", "program": "dft", "known_error": "In our tests of r²SCAN on 200 measured infrared and Raman lines of 41 crystals, half of the frequencies were within 1.6% and nine in ten within 7%, soft ones worst, but no intensity was compared with a measurement; none of those tests was on a magnet or was in PBEsol+U."}, "notes": ["By symmetry, the optical modes are 12Ag + 12Bg, seen in Raman spectra alone; and 17Au + 16Bu, seen in infrared spectra alone.", "Only a few kinds of bond are examined in naming a mode's motion, so it may also stretch others.", "The lines are at their harmonic, transverse frequencies. Stability away from Γ wasn't calculated. Intensities are areas, averaged over directions and for a mole of the formula as it's written. A relative one has the largest as 100, and is null where symmetry forbids the line. Brackets give the direction of the field that is absorbed. Only the main shares of the kinetic energy are given.", "The values leave out spin–orbit coupling.", "The remaining notes are on the crystal's structure and ground state.", "The magnetic orders were compared without spin–orbit coupling, which is strong on Re, and can change which is lowest.", "r²SCAN+U can choose the wrong magnetic order, or give one to a crystal that really has none."], "caution": "The crystal's structure or ground state is in some doubt; see the notes after the results.", "values": {"infrared_active_lines": 33, "strongest_line_cm-1": null}, "structure": {"cell": {"a": 5.348, "b": 5.614, "c": 9.379, "beta": 124.89}, "sites": [["Ca", "4e", 0.2372, 0.0585, 0.7494], ["Co", "2a", 0, 0, 0], ["Re", "2d", 0.5, 0, 0.5], ["O", "4e", 0.1729, 0.1859, 0.4581], ["O", "4e", 0.2601, 0.7125, 0.4469], ["O", "4e", 0.3497, 0.0337, 0.2577]], "relaxed_in": "r²SCAN+U (U = 2.3 eV on Co)", "starting_structure": "a calculated one from the Open Quantum Materials Database"}, "ground_state": {"method": "r²SCAN+U", "program": "dft", "energy_above_hull_meV_per_atom": 0, "magnetic_order": "ferrimagnetic"}, "notes_on_the_results": {"notes": ["In r²SCAN+U the gap is under 0.3 eV, so the crystal was relaxed again in PBEsol+U, with a U of 3.32 eV on Co and 2.5 eV on Re. These results are for that crystal, and the structure that is given is the one from which it began. The new cell is 1.3% smaller, and its gap on the k-mesh is 0.25 eV. In PBEsol+U the gap is only 0.25 eV, under the 0.3 eV that we ask of an infrared spectrum. So the spectrum's numbers are only as calculated, and none but the number of lines counts as a value.", "The Born charges, as means over directions and each element's atoms, are 2.50 for Ca, 2.55 for Co, 7.22 for Re and −2.46 for O. A line's dipole needn't follow from the mean Born charges, since their principal values run from 2.05 to 3.00 for Co and from −4.25 to −1.32 for O.", "The remaining notes are on the crystal's structure and ground state.", "The lowest calculated mixture of competing phases rests on the fitted energy of Co, with which that metal's compounds are usually off by 0.1 eV for each of its atoms, and seldom by over 0.3. Alloys and other metal-rich compounds of Co are left out in r²SCAN+U, and one of them might lower the mixture.", "The crystal has moments on Re, which has no U, and in our tests on such compounds so narrow a gap in r²SCAN+U was typically a seventh of HSE06's."]}, "run_times": {"this_property": ["PBEsol+U single point, 4 runs (20 atoms, spin-polarised): from 9 s (24 k-points, light settings) to 38 s (36 k-points) on 4 vCPUs (Intel Xeon), summing to 85 s.", "PBEsol+U single point, 2 runs (20 atoms, spin-polarised): 27 s (180 k-points) and 30 s (192 k-points) on 16 vCPUs (Intel Xeon).", "PBEsol+U search for the lowest filling of the orbitals, 2 runs (20 atoms, 12 k-points, spin-polarised, light settings): 10 s to 2.6 min each on 4 vCPUs (Intel Xeon).", "PBEsol+U relaxation (20 atoms, 90 k-points, spin-polarised, 7 steps): 17 s on 16 vCPUs (AMD EPYC).", "PBEsol+U single point with band energies, 3 runs (20 atoms, 180 k-points, spin-polarised): from 22 s (bands at 17 k-points) to 46 s (bands at 166 k-points) on 16 vCPUs (Intel Xeon), summing to 92 s.", "PBEsol+U DFPT Γ-point phonons, permittivity and Born charges with their ground state (20 atoms, 180 k-points, 720-point k-mesh for the field's response in a reduced basis, spin-polarised): 35 min on 32 vCPUs (Intel Xeon).", "Together these used 20 vCPU-hours."]}}